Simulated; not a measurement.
{"formula": "Ti3GeC2", "space_group": "P6_3/mmc", "property": "the elastic constants, and the bulk, shear and Young's moduli", "method": {"name": "small strains, starting from the crystal as relaxed in revTPSS", "program": "VASP 6.6.1", "run_in": "revTPSS", "as_run": ["VASP strained the relaxed crystal, in revTPSS."], "in_general": "The cell is strained slightly along each independent direction, its atoms are relaxed, and the elastic constants are read from the stresses, in the ground state's own method and magnetic order. The moduli are Hill's means for a dense polycrystal at 0 K. They say how a perfect crystal gives at first, and nothing of when it yields or breaks. Our DFT code, VASP or ABINIT gives the forces and stresses, and our own scripts fit the constants to them. Outside our DFT code they also relax the atoms, and they correct VASP's stress for its cutoff."}, "notes": ["VASP strained the relaxed crystal, in revTPSS."], "structure": {"cell": {"a": 3.078, "c": 17.742}, "sites": [["Ti", "2a", 0, 0, 0], ["Ti", "4f", "1/3", "2/3", 0.1332], ["Ge", "2b", 0, 0, 0.25], ["C", "4f", "1/3", "2/3", 0.5718]], "relaxed_in": "revTPSS", "starting_structure": "a calculated one from the Materials Project"}, "values": {"bulk_modulus_in_GPa": 188, "shear_modulus_in_GPa": 140, "Young's_modulus_in_GPa": 337}, "notes_on_the_results": {"notes": ["Elastic constants in GPa (atoms relaxed under strains of about 2%, x along a and y in the plane of a and b): C₁₁ = 374, C₁₂ = 94.1, C₁₃ = 101, C₃₃ = 349, C₄₄ = 148.", "A polycrystal, by Hill's mean: bulk modulus 188 GPa, shear modulus 140 GPa, Young's modulus 337 GPa, Poisson's ratio 0.20."]}, "run_times": {"this_calculation": ["The learned potential PET-OMat, finite-difference Hessian to precondition DFT's relaxation, 4 runs (12 atoms): 9 s each on 4 vCPUs (AMD EPYC), summing to 36 s.", "VASP, revTPSS relaxation in a fixed cell for the elastic constants, 2 runs (12 atoms, 1,444 k-points): 8.7 min (3 steps) and 14 min (4 steps) on 16 vCPUs.", "VASP, revTPSS relaxation in a fixed cell for the elastic constants, 2 runs (12 atoms, 1,444 k-points): 26 min (3 steps) and 40 min (4 steps) on 32 vCPUs (AMD EPYC).", "Together these used 42 vCPU-hours."]}}